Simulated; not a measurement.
{"formula": "PbEuZr2O6", "space_group": "Imm2", "property": "refractive index and optical absorption", "method": {"name": "r²SCAN by independent particles, moved to HSE06's gap, without excitons, local fields, phonons or spin–orbit coupling", "program": "dft", "known_error": "In our test on PbTe, whose gap spin–orbit coupling nearly closes, this method falsely made it a solar cell of 28% efficiency."}, "notes": ["Spin–orbit coupling, which is left out, may change the gap and this spectrum.", "The onsets share the error of HSE06's gap. In our tests on three rock-salt chalcogenides of divalent europium, HSE06's gap was 1 to 1.5 eV narrower than the measured one, and we have no test on its other compounds.", "The remaining notes are on the crystal's structure and ground state.", "r²SCAN can make the volume of a compound of divalent Eu 5% too small.", "Going by its formulas, the lowest mixture of competing phases holds more trivalent Eu than the crystal does. r²SCAN binds that ion too weakly, and so puts the crystal too low against that mixture, by up to about 40 meV per atom.", "r²SCAN puts europium's filled 4f states too high, so the real gap may be much wider than r²SCAN's.", "With spin–orbit coupling a gap in r²SCAN is usually too narrow, so it needn't be nearer the real one than the gap without.", "r²SCAN can choose the wrong magnetic order, or give one to a crystal that really has none."], "caution": "Some of these results are doubtful; see the notes after them.", "values": {"refractive_index_at_long_wavelengths": 2.27, "electronic_permittivity": 5.17, "refractive_index_at_589_nm": 2.53, "refractive_index_at_589_nm_by_polarisation": {"along a": 2.54, "along b": 2.53, "along c": 2.52}, "birefringence_at_long_wavelengths": 0.019, "birefringence_at_589_nm": 0.022, "abbe_number": null, "onset_of_direct_absorption_at_1_per_μm_eV": 1.94, "onset_above_band_gap_eV": 0.03, "onset_of_direct_absorption_at_10_per_μm_eV": 2.39, "direct_absorption_at_589_nm_per_μm": 3.2, "efficiency_of_an_ideal_solar_cell_0.5_μm_thick_by_direct_absorption_percent": 23.4}, "structure": {"cell": {"a": 5.831, "b": 8.163, "c": 5.869}, "sites": [["Pb", "2a", 0, 0, 0], ["Eu", "2b", 0, 0.5, 0.036], ["Zr", "4d", 0, 0.251, 0.5214], ["O", "2a", 0, 0, 0.448], ["O", "2b", 0, 0.5, 0.616], ["O", "8e", 0.248, 0.2991, 0.2708]], "relaxed_in": "r²SCAN", "starting_structure": "a calculated one, made by putting other elements into a structure from the Materials Project or the Crystallography Open Database and relaxing it with the learned potential PET-OMat"}, "ground_state": {"method": "r²SCAN", "program": "dft", "energy_above_hull_meV_per_atom": 52, "magnetic_order": "ferromagnetic"}, "notes_on_the_results": {"notes": ["Spin–orbit coupling takes much of r²SCAN's gap, so this spectrum, which lacks it, may be far from the real one.", "Every transition is moved up by 1.57 eV, which makes the least direct gap 1.91 eV, as in HSE06. That is also its band gap.", "The transition across r²SCAN's least direct gap, at Γ, is weak: its Kane energy 2|p|²/m is 0.06 eV, as a mean over polarisations (0.00 along a, 0.13 along b and 0.06 along c). That is summed over the 3 transitions within about 0.03 eV of the lowest. No transition at that point up to 3.0 eV higher has a mean Kane energy of 1 eV.", "The polarisations' onsets lie close together: their spread, from where one reaches 1 per μm to where all do, is 0.05 eV.", "Up to 9 eV, the mean ε₂, smoothed by 0.1 eV, has peaks of 2.3 at 2.5 eV and 8.7 at 8.1 eV.", "Light of 589 nm lies above the direct gap, so the index there is the real part of a complex one, which we haven't tested and which can change fast with the wavelength. The mean index doesn't rise from 656 nm to 486, where it is 2.50 and 2.31, so it has no Abbe number.", "Sunlight (AM1.5G) offers 16.8 mA/cm² above the band gap of 1.91 eV, of which a film 500 nm thick on a mirror, with no reflection at its front, absorbs 15.8. With only the radiative loss of a perfect absorber with that gap, a film's efficiency would be 23.4%. That is as uncertain as the absorption near the edge.", "The shift exceeds the gap that it corrects, so the strength of the absorption near the edge is uncertain. Where that absorption is strong, the index is uncertain too, even at long wavelengths. In a magnet one shift for all transitions is crude, and those within an ion's own shell, which colour many such crystals, are missing. With Pb, spin–orbit coupling could lower the edge by anything from almost nothing to about 1.2 eV, and no value from this spectrum is corrected for that. If p, d or f levels of Pb form a band edge, spin–orbit coupling mixes them, which can brighten a weak or forbidden transition, though not one that parity forbids. r²SCAN misplaces the f levels of Eu, so the transitions from or to them are unreliable."]}, "run_times": {"this_property": ["HSE06 single point with band energies (10 atoms, 48 k-points, bands at 3 k-points, spin-polarised): 14 s on 16 vCPUs (AMD EPYC).", "r²SCAN single point with independent-particle optics (10 atoms, 384 k-points, 102 bands, k·p interpolation between the k-points, spin-polarised): 79 s on 16 vCPUs (Intel Xeon).", "r²SCAN single point with independent-particle optics (10 atoms, 384 k-points, 1 k-point for the optics, 35 empty bands, spin-polarised): 67 s on 16 vCPUs (Intel Xeon).", "Together these used 43 vCPU-minutes."]}}